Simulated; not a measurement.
{"formula": "Ag3Au", "space_group": "Pmmm", "property": "orbital make-up of the electronic states", "method": {"name": "r²SCAN, with Löwdin's projections of the states", "program": "our DFT code", "known_error": "In our tests on 61 crystals, our DFT code and VASP agreed within 0.05 eV on a centre and 1 point on a share nine times in ten, but another choice of orbitals often changes a share by 10 to 60% of itself, and typically moves a centre by 0.1 eV, or by 0.3 for an early metal's d and 0.7 for a metal's p."}, "notes": ["Our DFT code projects the states on free atoms' orbitals, made orthogonal by Löwdin's method, and our own script averages over energy, so counts and shares are approximate.", "A shell's centre is the mean energy of the middle 80% of its filled states, over all its element's atoms, and its marks are the means around their 10% and 90% points. Its count includes its share of the bonds, so a formally empty shell has one too.", "Energies are from the Fermi level, and states are counted down to −12 eV. A shell may have gaps between its marks, so its centre is a mean and needn't be a level. Weight in a distant band can pull a mark far out, and the centre too.", "Densities of states are of both spins, and are converged to about 5%, except beside narrow peaks and in dips. Those at the Fermi level are averaged over about 0.1 eV, so beside a steep edge they take in its tail.", "These states are calculated without spin–orbit coupling, which would split Au 5d."], "caution": "Some of these results are doubtful; see the notes after them.", "values": {"filled_shells": {"Ag 4d": {"electrons_per_atom": 9.9, "centre_eV": -4.74, "lower_mark_eV": -6.2, "upper_mark_eV": -3.2}, "Au 5d": {"electrons_per_atom": 9.8, "centre_eV": -4.35, "lower_mark_eV": -6.2, "upper_mark_eV": -2.8}}, "states_at_the_fermi_level_per_eV_per_atom": 0.26, "mean_states_per_eV_per_atom_in_ranges_from_the_fermi_level": {"−1.5 to 0 eV": 0.23, "−0.3 to 0 eV": 0.24, "0 to 0.3 eV": 0.27, "0 to 1.5 eV": 0.25}, "shares_at_the_fermi_level_percent": {"Ag 4d": 11, "Au 5d": 7, "the rest": 81}, "states_at_the_fermi_level_per_eV_per_atom_of_its_element": {"Ag 4d": 0.039, "Au 5d": 0.079}}, "structure": {"cell": {"a": 2.886, "b": 4.145, "c": 5.791}, "sites": [["Ag", "1a", 0, 0, 0], ["Ag", "2t", 0.5, 0.5, 0.2487], ["Au", "1c", 0, 0, 0.5]], "relaxed_in": "r²SCAN", "starting_structure": "a calculated one from the Alexandria database"}, "ground_state": {"method": "r²SCAN", "program": "our DFT code", "energy_above_hull_meV_per_atom": 9, "magnetic_order": "none"}, "notes_on_the_results": {"notes": ["Within 1.5 eV of the Fermi level the density of states, per eV and atom and averaged over about 0.1 eV, is highest (0.27) at +0.10 eV. Within 1.5 eV of the Fermi level it is lowest (0.22) at the lower end of that range.", "The rest of the states lies in shells that aren't named, such as most elements' outer s, or in no orbital, as between the atoms. At the Fermi level it is so large that the named shells are a poor description. Most metals' empty p shells aren't projected on, so their neighbours' counts and shares take in part of that weight.", "The remaining notes are on the crystal's structure and ground state.", "The crystal's relaxation began in space group P2/m with 4 atoms in the primitive cell, and ended within 0.03 Å of the higher symmetry of space group Pmmm.", "The crystal lies 9 meV per atom above another structure of this formula, one from the Materials Project in space group Pm-3m."]}, "run_times": {"this_property": ["Our DFT code, r²SCAN single point with density of states (4 atoms, 648 k-points, 4,416-point k-mesh for the density of states): 11 s on 16 vCPUs (AMD EPYC)."]}}